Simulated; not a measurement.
{"defect": "a vacancy of O", "passivant": "Cl", "place": "0.8 Å into the amorphous Al₂O₃ from interface 1, the Ga face, (0001), of Al₀.₂₅Ga₀.₇₅N under Al₂O₃", "stack": "Al₂O₃ on Al₀.₂₅Ga₀.₇₅N(0001)", "series": ["the passivants of one O vacancy (at O161, a vacancy of O) in a stack of Al₂O₃ on Al₀.₂₅Ga₀.₇₅N(0001), by the passivant"], "model": "The clean cell has 285 atoms and is 11.5 × 11.5 Å in the plane. It repeats 13 Å of Al₀.₂₅Ga₀.₇₅N and 11 Å of amorphous Al₂O₃, with no vacuum. The cell is a periodic stack of 13 Å of Al₀.₂₅Ga₀.₇₅N(0001), at GaN's r²SCAN lattice in the plane, and 11 Å of amorphous Al₂O₃, of about 3.2 g/cm³. The alloy's Al atoms lie at random, while its band edges are those of an ordered crystal. The channel's two faces have 12 N–Al, 10 Ga–O, 4 Al–O, 3 N–H and 1 Ga–H bonds. The film has just enough oxygen to close every shell. The learned potentials NEP89 and PET-MAD melted the film and cooled it over about 110 ps, with restraints that kept the faces' chosen bonds, the layers and a small dipole, and hindered its crystallising. It was chosen from several such quenches for a clean gap and a weak field in the channel, in r²SCAN, as Al₂O₃ on GaN(0001), whose elements were then changed. r²SCAN made and undid 24 defects in it, to let it settle, and relaxed its atoms and its period. A real interface has many local structures, and this is only one model. The disorder of so small a cell leaves a built-in field of about 0.6 V/nm in the film, in HSE06, which shifts its levels with depth. The Al₂O₃ has partly ordered, following the crystal, with its O in five planes, so it is no true glass, though its band edges are taken as the glass's.", "method": "Plane-wave PAW DFT in our DFT code, with waves that fade out about a cutoff of 510 eV and end at 561, the one k-point (¼, ¼, ¼) and 0.01 eV of Gaussian smearing. The meta-GGA r²SCAN and the screened hybrid HSE06 each relaxed all the atoms, at a fixed lattice. The learned potential PET-MAD, which knows no charge, relaxed 50 starts of the bare defect and 48 with the passivant, and proposed their forms. Rough neutral single points, and then the relaxed states' orbitals, suggested which charges could be stable with the Fermi level between about -0.3 and 5.1 eV on HSE06's scale below. No charge past ±4 was tried, nor past ±2 in a cell that differs from the clean one only by an O atom or an added H. r²SCAN relaxed the likeliest forms, and any that were built by rule, with the charge +2, +1 or 0 when bare and +3, +2, +1 or 0 with the passivant. In each charge that the bare defect or the passivated one held, it also relaxed any new form among the lowest two that another learned potential found from those forms and 32 or more distortions. For the bare and the passivated defect that search had two rounds, whose starts and forms are counted together, repeats included. The second had more and other distortions, and handed up to twice as many forms to r²SCAN. HSE06 relaxed the lowest of them, and further starts. Each charge's lowest state was then solved again with a free spin and a search for lower electronic states. A charge counts only if it stays at the defect, and its periodic images are removed by this study's own solution of Komsa and Pasquarello's model for layered dielectrics. The single points are only of the charges that HSE06 holds. So small a cell can't show a shallow level. A layer's band edges are calculated apart, in the same functional on a k-mesh, and lined up by the potential at its inner atoms. They are the bulk material's, and lack a thin layer's confinement, though a monolayer's are those of the lone sheet. A crystal's have r²SCAN's shift from spin–orbit coupling, which nothing else has, and a glass's lie in the tails of its bands. No energy has vibrations or temperature.", "known_errors": "Against 10 measured activation energies of H₂'s reaction with dangling bonds and of the H's loss, with zero-point terms, HSE06 was 0.35 eV off on average (16% of their size). That missed our marks, but beat predicting no change between like cases. The others' mean misses were: HISS 0.36 eV (17%), r²SCAN 0.39 eV (18%). At the Si and Ge of a channel, its barriers counted from H₂ in the gas were on average 0.33 eV too low (21%), and its energies to free an H atom 0.48 eV too high (18%). Some of the measured barriers count from H₂ dissolved in the oxide, which could move that first error by 0.1 eV (6%) either way. Those are all in Si, SiGe, SiC or SiO₂, and no other material's, passivant's or step's energy was checked. r²SCAN's anharmonic X–H stretches were on average 2.6% from 12 measured ones, some of them on free surfaces. That failed our check, as it did no better between like cases than predicting no change. Against 10 measured levels of dangling bonds at Si and SiC under SiO₂, HSE06 was 0.58 eV off on average (28% of the gap). That failed our check, as it did no better between like cases than predicting no change. On Si its +1/0 levels were on average 0.31 eV too low (28%), and its 0/−1 levels 0.13 eV too high (12%). On SiC those of a C adatom over a second-layer C, which may not be the measured centre, were 2.01 eV too high (62%). On the hollow site, which was tried afterwards, its +1/0 level was 0.43 eV too low (13%), and its 0/−1 level 0.92 eV too high (28%). Against 46 measured levels of main-group defects in bulk crystals, placed in the middle of such stacks' channels, HSE06 gave a value for 43, and was 0.13 eV off on average (7% of the gap). That missed our marks, but beat predicting no change between like cases. Against 24 measured levels of transition metals placed likewise, HSE06 was 0.18 eV off on average (13% of the gap). That passed our check. Against 9 measured levels in insulators, which are less surely assigned, HSE06 gave a value for 7, and was 0.54 eV off on average (8% of the insulator's calculated gap), mostly too low. That missed our marks, but beat predicting no change between like cases. Against 36 measured valence offsets at insulators, HSE06 was 0.73 eV off on average (36% of their size), mostly too low. That missed our marks, but beat predicting no change between like cases. HSE06's isotropic hyperfine couplings were a median of 22% from 9 measured ones. That missed our marks, but beat predicting no change between like cases. This stack's HSE06 barrier for holes from Al₀.₂₅Ga₀.₇₅N into amorphous Al₂O₃, at its (0001) face, is 0.77 eV (77%) under the median of 2 laboratories' measurements. This stack's HSE06 barrier for electrons from Al₀.₂₅Ga₀.₇₅N into amorphous Al₂O₃, at its (0001) face, is 0.64 eV (30%) under one laboratory's measurement. A 4×4 k-mesh moved r²SCAN's formation energies of seven defects by up to 0.03 eV (about 1%) in a stack on Si that is 12 Å wide, and a Si vacancy's by 0.18 eV (about 5%) in one of 11 Å. The search for forms had one round unless the method says two, and it can miss a lower one, above all in a glass. After one round, a harder search put some charge over 0.1 eV lower in r²SCAN in 18 of 70 random defects, by 0.55 eV on average (19% of those formation energies) and up to 1.3. After two, a third round did so in 8 of 50 others, by 0.47 eV on average (23% of those formation energies) and up to 1.0. A state with fewer than two unpaired electrons had our DFT code's light search for lower electronic states, and its standard one lowered none of 180 such states. In 139 defects, VASP's r²SCAN levels on the same structures differed by 0.02 eV on average (0.8% of the first layer's HSE06 gap). In 73 cases drawn at random, a wider search from another seed found a passivated form over 0.1 eV lower in r²SCAN for 21, by up to 3.44 eV (74% of its binding energy). In 69 cases, VASP's r²SCAN binding energy on the same structures differed by 0.03 eV on average (0.5%).", "notes": ["Bare: In r²SCAN charge +2 lies 0.18 eV lower, by its relaxation alone, once the defect has moved to a site nearby, which isn't counted here.", "Bare: No vacancy was annealed. An ionic glass can close up around an ionised one, so charge +2 may reach lower forms, which would raise its levels. In two bulk cells of amorphous IGZO, anneals gained 0.5 to 0.9 eV, though much of that may have been the glass's own ageing.", "Bare: The defect may have further levels in its own layer's wider gap, since a charge whose orbital lies in the bands of Al₀.₂₅Ga₀.₇₅N can't be kept on it here.", "With the passivant: Other charges were tried only in r²SCAN, which gave none that HSE06 took up. This cell can't show a shallow level.", "With the passivant: The defect may have further levels in its own layer's wider gap, since a charge whose orbital lies in the bands of Al₀.₂₅Ga₀.₇₅N can't be kept on it here."], "conventions": "Edges, levels and orbitals count from each functional's own valence edge of Al₀.₂₅Ga₀.₇₅N, where that layer comes nearest to the bare defect. A built-in field makes that edge vary with depth, which moves any energy that changes the charge. A binding energy is what it takes to remove the passivant, and a reaction energy is negative where passivation gives energy off. An energy at an edge or at mid-gap has the Fermi level there in Al₀.₂₅Ga₀.₇₅N, and each defect in its lowest held charge. Atoms keep their numbers in the clean stack, added ones follow those, and z runs across the layers. Each near atom is at its periodic image nearest the defect, so a bond may cross the cell's edge. An IAO charge is an atom's charge in our DFT code's intrinsic atomic orbitals.", "band_edges_eV": {"HSE06": {"Al₀.₂₅Ga₀.₇₅N": {"valence": 0.0, "conduction": 3.71}, "amorphous Al₂O₃": {"valence": -0.29, "conduction": 5.15}}, "HISS": {"Al₀.₂₅Ga₀.₇₅N": {"valence": 0.0, "conduction": 4.6}, "amorphous Al₂O₃": {"valence": -0.5, "conduction": 6.0}}, "TASK": {"Al₀.₂₅Ga₀.₇₅N": {"valence": 0.0, "conduction": 3.67}, "amorphous Al₂O₃": {"valence": -0.14, "conduction": 5.98}}, "r²SCAN": {"Al₀.₂₅Ga₀.₇₅N": {"valence": 0.0, "conduction": 2.89}, "amorphous Al₂O₃": {"valence": -0.03, "conduction": 4.34}}, "G₀W₀ from HSE06, in the bulk crystal, on HSE06's scale, with no like correction to the defect's levels": {"known_error": "G₀W₀'s edges aren't shown to be better than the hybrids'. It has no vertex terms or vibrations, its gap of Si is 1.41 eV, or 26% over the 1.12 measured at room temperature, and a start from r²SCAN made seven crystals' gaps 6 to 15% narrower.", "Al₀.₂₅Ga₀.₇₅N": {"valence": -0.83, "conduction": 3.65}}}, "binding_energy_eV": {"against a free Cl atom": {"with both in charge +1": {"HSE06": 2.83, "HISS": 3.01, "r²SCAN": 2.99}, "at the valence edge": {"HSE06": 0.41, "HISS": 0.1, "r²SCAN": 1.23}, "at mid-gap": {"HSE06": 2.27, "HISS": 2.4, "r²SCAN": 2.68}, "at the conduction edge": {"HSE06": 1.43, "HISS": 1.26, "r²SCAN": 1.84}}}, "reaction_energy_at_mid-gap_eV": {"exchanging atoms with Cl₂ molecules": {"HSE06": -0.96, "HISS": -1.19, "r²SCAN": -1.38}, "from HCl, giving off 1/2 H₂": {"HSE06": 0.02, "HISS": -0.17, "r²SCAN": -0.41}}, "effect on the gap of Al₀.₂₅Ga₀.₇₅N": {"bare, it has a deep level in the gap; with the passivant, it has the charge +1 across the gap, as a fixed charge or an ionised donor": ["HSE06", "HISS", "r²SCAN"]}, "lowest_held_charges_as_the_Fermi_level_rises_through_that_gap": {"bare": {"HSE06": ["+2", "0"], "HISS": ["+2", "0"], "TASK": ["+2", "0"], "r²SCAN": ["+2", "0"]}, "passivated": {"HSE06": ["+1"], "HISS": ["+1"], "r²SCAN": ["+1"]}}, "charge_transition_levels_eV": {"bare": {"+2/+1, which are never the lowest together in HSE06": {"HSE06": 2.42, "HISS": 2.91, "TASK": 1.93, "r²SCAN": 1.76}, "+2/0": {"HSE06": 2.37, "HISS": 2.88, "TASK": 1.86, "r²SCAN": 1.75}, "+1/0, which are never the lowest together in HSE06": {"HSE06": 2.32, "HISS": 2.85, "TASK": 1.8, "r²SCAN": 1.74}}, "passivated": "No deep level was found."}, "agreement_of_the_functionals": {"spread_of_the_binding_energy_at_mid-gap": "0.41 eV, or 18% of HSE06's binding energy", "all_give_the_reaction_with_the_elements_one_sign": true, "all_give_one_effect_on_the_gap": true}, "bare_at_mid-gap_in_HSE06": [{"charge": "+2", "net_spin_moment_mu_B": 0, "atoms": [{"atom": "Al211", "bonds_angstrom": {"O165": 1.707, "O164": 1.753, "O267": 1.778, "O232": 1.833}, "bond_angles_degrees": [94.3, 101.4, 103.7, 105.8, 113.2, 132.5], "iao_charge": 1.31, "iao_charge_in_the_clean_stack": 1.29}, {"atom": "Ga146", "bonds_angstrom": {"N128": 1.87, "N131": 1.874, "N132": 1.898}, "bond_angles_degrees": [116.3, 119.2, 120.3], "iao_charge": 0.93, "iao_charge_in_the_clean_stack": 0.94}, {"atom": "Al200", "bonds_angstrom": {"O278": 1.769, "O157": 1.824, "O162": 1.827, "O177": 1.872, "O232": 1.991}, "iao_charge": 1.33, "iao_charge_in_the_clean_stack": 1.29}], "distances_across_the_defect_angstrom": {"Al211–Al200": 3.42, "Al211–Ga146": 3.78, "Ga146–Al200": 3.86}, "largest_move_of_a_host_atom_angstrom": {"within 5 Å": 0.38, "beyond": 0.27}, "localised_orbitals": [{"eV": 3.51, "spin": "both", "filling": 0.0, "share_on_the_near_atoms": 0.59, "largest_shares": {"Ga146": 0.19, "N132": 0.08, "Al211": 0.05, "O164": 0.04}}], "included_correction_for_periodic_images_eV": 0.42}], "passivated_in_HSE06": [{"charge": "+1", "net_spin_moment_mu_B": 0, "atoms": [{"atom": "Cl286", "bonds_angstrom": {"Ga146": 2.217, "Al211": 2.249, "Al200": 2.428}, "bond_angles_degrees": [92.7, 112.9, 113.7], "iao_charge": 0.0}], "new_bonds_angstrom": {"Ga146–Cl286": 2.22, "Al200–Cl286": 2.43, "Al211–Cl286": 2.25}, "largest_move_of_a_host_atom_angstrom": {"within 5 Å": 0.39, "beyond": 0.1}, "included_correction_for_periodic_images_eV": 0.1, "near_atoms_angstrom": {"Cl286": [0.0, 0.0, 0.0], "Ga146": [-0.06, 0.07, -2.22], "Al211": [1.84, 0.93, 0.89], "Al200": [-1.47, 1.63, 1.04], "O232": [0.41, 1.8, 1.9], "O177": [-1.56, 0.1, 2.17], "O164": [2.6, -0.61, 0.23], "O156": [-1.94, -2.01, -0.04], "O157": [-2.75, 0.74, 0.01], "Al214": [-2.65, -0.73, 1.03], "O246": [0.93, -0.89, 2.74], "N131": [1.29, -1.25, -2.46], "N132": [0.35, 1.94, -2.4], "N128": [-1.85, -0.49, -2.51], "Al255": [-0.06, 0.51, 3.22], "O162": [-1.3, 3.13, -0.02], "O165": [2.55, 2.25, 0.03]}}], "higher_forms_with_the_passivant": {"charge +1": {"r²SCAN": [{"eV_higher": 0.38, "net_spin_moment_mu_B": 0, "new_bonds_angstrom": {"Ga146–Cl286": 2.19, "O154–Al211": 1.82, "Al200–Cl286": 2.42}, "broken_bonds_angstrom": {"O154–Al275": 2.67, "Al211–O232": 3.93, "O267–Al275": 2.74}}]}}, "charges_tried_and_not_held_with_the_passivant": {"r²SCAN": {"+3": "a hole lay in the stack's own filled states, wholly or in part", "+2": "the charge or a change of bonds went elsewhere in the stack", "0": "an electron lay in the stack's own empty states, wholly or in part"}}, "run_times": ["r²SCAN relaxation in our DFT code, 18 runs (284 to 285 atoms): 55 to 295 s each on 16 vCPUs (AMD EPYC, Intel Xeon).", "search of the defect's forms with the learned potential PET-MAD, 4 runs (284 to 285 atoms): 166 to 227 s each on 16 vCPUs (Intel Xeon).", "r²SCAN single point with a search for lower states in our DFT code, 4 runs (284 to 285 atoms): 111 to 298 s each on 16 vCPUs (AMD EPYC, Intel Xeon).", "r²SCAN rough single points on the proposed forms in our DFT code, 5 runs (284 to 285 atoms): 69 to 124 s each on 16 vCPUs (AMD EPYC, Intel Xeon).", "relaxations with a learned potential, and not DFT, 8 runs (284 to 285 atoms): 7 to 19 s each on one shared H100.", "HSE06 relaxation in our DFT code (285 atoms): 322 s on 16 vCPUs (AMD EPYC).", "HSE06 single point with a search for lower states in our DFT code, 4 runs (284 to 285 atoms): 33 to 48 s each on one H200.", "HSE06 relaxation in our DFT code, 3 runs (284 atoms): 13 to 21 s each on one H200.", "HISS single point with a search for lower states in our DFT code, 4 runs (284 to 285 atoms): 49 to 76 s each on one H200.", "TASK single point with a search for lower states in our DFT code, 4 runs (284 to 285 atoms): 140 to 397 s each on 16 vCPUs (AMD EPYC, Intel Xeon).", "r²SCAN relaxation in our DFT code, 8 runs (285 atoms): 12 to 32 s each on one H100.", "r²SCAN single point with a search for lower states in our DFT code (285 atoms): 13 s on one H100.", "HSE06 relaxation in our DFT code (285 atoms): 16 s on one H100.", "HSE06 single point with a search for lower states in our DFT code (285 atoms): 38 s on one H100.", "HISS single point with a search for lower states in our DFT code (285 atoms): 53 s on one H100."]}